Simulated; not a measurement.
{"formula": "LaRh3Sb", "space_group": "Cmcm", "property": "electric field gradients and quadrupole couplings", "method": {"name": "r²SCAN", "program": "dft", "known_error": "In our tests on 74 crystals, 83 quadrupole couplings of various elements lay typically 10% from the measured ones, and within 25% four times in five, though small ones can be far off."}, "notes": ["The gradients are for atoms at rest. Vzz is the tensor's principal value of largest size. A coupling is the size of eQVzz/h, for the isotope's tabulated quadrupole moment Q (Stone, IAEA, INDC(NDS)-0833, 2021). A site's number counts its element's sites in the structure's order.", "Spin–orbit coupling is left out, which can move the gradients at and beside Sb. In our tests it moved some heavy elements' by next to nothing, and Bi's in Bi₂Se₃ by over half."], "caution": "Some of these results are doubtful; see the notes after them.", "structure": {"cell": {"a": 6.051, "b": 12.401, "c": 5.121}, "sites": [["La", "4c", 0, 0.4038, 0.25], ["Rh", "4a", 0, 0, 0], ["Rh", "8g", 0.2186, 0.1627, 0.25], ["Sb", "4c", 0, 0.8146, 0.25]], "relaxed_in": "r²SCAN", "starting_structure": "a calculated one from the Alexandria database"}, "values": {"sites": {"La": {"Vzz_1e21_V_per_m2": -9.59, "asymmetry": 0.07, "isotope": "139La", "quadrupole_coupling_size_MHz": 47.7, "highest_NQR_line_MHz": 10.2}, "Rh1": {"Vzz_1e21_V_per_m2": 3.51, "asymmetry": 0.81}, "Rh2": {"Vzz_1e21_V_per_m2": -3.86, "asymmetry": 0.29}, "Sb": {"Vzz_1e21_V_per_m2": 19.0, "asymmetry": 0.23, "Vzz_axis": "along c", "isotope": "121Sb", "quadrupole_coupling_size_MHz": 249, "highest_NQR_line_MHz": 74.0}}}, "ground_state": {"method": "r²SCAN", "program": "dft", "energy_above_hull_meV_per_atom": 73, "magnetic_order": "none"}, "notes_on_the_results": {"notes": ["By Löwdin's projections, Sb's p orbital along the axis of Vzz holds 1.05 electrons, and the two across it 1.12 each on average. These counts move charge from anions to cations, so they compare only between sites with like neighbours, and to about 0.03 electron. In our tests an imbalance of under 0.2 electron followed the gradient poorly.", "At La, Rh1 and Rh2, a coarser mesh of k-points may change the gradient by up to a quarter, or by 0.04 × 10²¹ V/m² where it is small.", "Where the asymmetry is near 1, Vzz's sign and axis say little."]}, "run_times": {"this_property": ["r²SCAN single point with electric field gradients, 2 runs (10 atoms): 15 s (1,024 k-points) and 40 s (2,048 k-points) on 16 vCPUs (Intel Xeon).", "r²SCAN single point (10 atoms, 448 k-points): 61 s on 4 vCPUs (Intel Xeon).", "Together these used 19 vCPU-minutes."]}}